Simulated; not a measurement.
{"formula": "Gd2Cl3", "space_group": "C2/m", "property": "relaxed structure and formation energy", "method": {"name": "r²SCAN+rVV10", "program": "dft", "known_error": "On compounds with a large volume per atom in our tests, it missed measured formation enthalpies by 0.06 eV per atom and volumes by 1.7% on average. Its competing phases and elements may have used any of our builds. Put on one zero, their energies agreed within 0.13 meV per atom in nine of ten, but about one magnetic run in fifty ended in another state."}, "notes": ["The hull is built from a list of measured and predicted phases of these elements, in the same method. Most of those were relaxed by a learned potential and then loosely by DFT, which in a few left the potential's cell as it was.", "A label such as Gd1 counts that element's sites, in the structure's order.", "The formation energy is relative to ferromagnetic hcp Gd and Cl₂ molecules.", "r²SCAN+rVV10 can choose the wrong magnetic order, or give one to a crystal that really has none."], "caution": "Some of these results are doubtful; see the notes after them.", "structure": {"cell": {"a": 15.287, "b": 3.882, "c": 10.135, "beta": 117.94}, "sites": [["Gd", "4i", 0.0939, 0, 0.4517], ["Gd", "4i", 0.3624, 0, 0.2073], ["Cl", "4i", 0.1578, 0, 0.0086], ["Cl", "4i", 0.266, 0, 0.3787], ["Cl", "4i", 0.4519, 0, 0.7671]], "relaxed_in": "r²SCAN+rVV10", "before_relaxation": {"source": "a measured one from the Crystallography Open Database", "space_group": "C2/m", "cell": {"a": 15.231, "b": 3.895, "c": 10.175, "beta": 117.64}, "sites": [["Gd", "4i", 0.0902, 0, 0.4481], ["Gd", "4i", 0.3631, 0, 0.2069], ["Cl", "4i", 0.1591, 0, 0.0116], ["Cl", "4i", 0.2692, 0, 0.3824], ["Cl", "4i", 0.4504, 0, 0.769]]}}, "values": {"formation_energy_eV_per_atom": -2.192, "energy_above_hull_meV_per_atom": 0, "cohesive_energy_eV_per_atom": 4.7, "band_gap_eV": 0.71, "gap_is_direct": false, "least_direct_gap_eV": 0.77, "density_g_per_cm3": 5.26, "volume_Å3_per_atom": 26.57, "magnetic_order": "antiferromagnetic", "kind_of_order_is_decided_in_this_method": true, "net_moment_μB_per_formula_unit": 0.0, "dimensions_of_bonding": 3, "is_polar": false, "nearest_neighbours_Å": {"Gd–Cl": 2.73}, "neighbours": {"Gd1": "5 Cl (2 at 2.78, 2 at 2.80 and 1 at 3.05 Å) and 7 Gd at 3.44 to 3.88 Å", "Gd2": "5 Cl at 2.73 to 2.83 Å and 6 Gd (2 at 3.74, 2 at 3.77 and 2 at 3.88 Å)", "Cl1": "3 Gd (1 at 2.82 and 2 at 2.83 Å)", "Cl2": "4 Gd (1 at 2.76, 2 at 2.80 and 1 at 3.05 Å)", "Cl3": "3 Gd (1 at 2.73 and 2 at 2.78 Å)"}, "lowest_mixture_of_other_formulas": [{"formula": "GdCl2", "space_group": "R3m", "share_of_atoms": 0.6, "formation_energy_eV_per_atom": -2.429, "structure_is_from": "Alexandria"}, {"formula": "GdCl", "space_group": "R-3m", "share_of_atoms": 0.4, "formation_energy_eV_per_atom": -1.827, "structure_is_by_analogy": true}], "energy_above_that_mixture_meV_per_atom": -4}, "measured": ["Measured at an unlisted temperature: a = 15.231 Å, b = 3.895 Å, c = 10.175 Å and β = 117.64° (Simon et al., Zeitschrift für anorganische und allgemeine Chemie 456, 207, 1979; COD 1532282). The relaxed volume is 0.6% smaller. In the measured cell, the relaxed fractional coordinates put every atom within 0.06 Å of its measured place.", "Measured: band gap 0.85 eV (electrical measurements).", "Measured: band gap 0.85 eV (from slope of log resistivity vs 1/T, resistivity versus temperature).", "Measured on Gd2Cl3 (Cm): density 5.21 g/cm³ (single crystal, X-ray density, X-ray diffraction).", "Measured: volume 26.74 Å³/atom (diffraction)."], "notes_on_the_results": {"notes": ["DFT reaches this structure both by itself and after a learned potential has taken the relaxation's first steps. No distortion of lower symmetry was looked for, except any that an order of spins or orbitals brings, so the crystal may be unstable against one.", "Through its 5 Cl, Gd1 shares edges with 4 Gd, and corners with 5 Gd (Gd–Cl–Gd 85 to 159°). Through its 5 Cl, Gd2 shares edges with 2 Gd, and corners with 7 Gd (Gd–Cl–Gd 85 to 159°).", "No other structure of this formula was found to lie lower.", "The relaxed crystal is itself among the listed phases, one from the Materials Project, and the Materials Project or the COD lists a sample in its space group.", "The band gap is indirect, from a point near k = (0.02, 0.38, −0.46) to a point near k = (0.03, 0.52, −0.06). The least direct gap lies at a point near k = (0, 0.44, 0.5). Here k is in the reciprocal axes of the conventional cell.", "At its size, the gap in r²SCAN+rVV10 is typically 20 to 40% too narrow, by our tests, and can be under half the real one."]}, "run_times": {"relaxation_and_ground_state": ["r²SCAN+rVV10 single point, 2 runs (10 atoms, 36 k-points, spin-polarised): 14 to 18 s each on 4 vCPUs (AMD EPYC).", "r²SCAN+rVV10 single point, 34 runs (spin-polarised): from 7 s (10 atoms, 81 k-points, light settings) to 29 s (10 atoms, 192 k-points) on 16 vCPUs (AMD EPYC), summing to 7.6 min.", "r²SCAN+rVV10 relaxation, 6 runs (spin-polarised): from 9 s (10 atoms, 81 k-points, 2 steps) to 28 s (20 atoms, 40 k-points, 6 steps) on 16 vCPUs (AMD EPYC), summing to 2.0 min.", "r²SCAN+rVV10 single point with band energies, 3 runs (10 atoms, 192 k-points, spin-polarised): from 22 s (bands at 15 k-points) to 47 s (bands at 142 k-points) on 16 vCPUs (AMD EPYC), summing to 96 s.", "Together these used 3.0 vCPU-hours."]}}